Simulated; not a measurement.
{"formula": "Sc3CuAl3Ge2", "space_group": "P-62m", "property": "orbital make-up of the electronic states", "method": {"name": "r²SCAN, with Löwdin's projections of the states", "program": "our DFT code", "known_error": "In our tests on 61 crystals, our DFT code and VASP agreed within 0.05 eV on a centre and 1 point on a share nine times in ten, but another choice of orbitals often changes a share by 10 to 60% of itself, and typically moves a centre by 0.1 eV, or by 0.3 for an early metal's d and 0.7 for a metal's p."}, "notes": ["Our DFT code projects the states on free atoms' orbitals, made orthogonal by Löwdin's method, and our own script averages over energy, so counts and shares are approximate.", "A shell's centre is the mean energy of the middle 80% of its filled states, over all its element's atoms, and its marks are the means around their 10% and 90% points. Its count includes its share of the bonds, so a formally empty shell has one too.", "Energies are from the Fermi level, and states are counted down to −12 eV, or −17 for Sc 3d, Al 3p, Ge 4s and Ge 4p. A shell may have gaps between its marks, so its centre is a mean and needn't be a level. Weight in a distant band can pull a mark far out, and the centre too.", "Densities of states are of both spins, and are converged to about 5%, except beside narrow peaks and in dips. Those at the Fermi level are averaged over about 0.1 eV, so beside a steep edge they take in its tail.", "The rest of the states lies in shells that aren't named, such as most elements' outer s, or in no orbital, as between the atoms. Most metals' empty p shells aren't projected on, so their neighbours' counts and shares take in part of that weight.", "The d shell of Sc is wide enough to take in part of the neighbours' states, so its weight in the filled states and at the Fermi level can be too high."], "values": {"filled_shells": {"Sc 3d": {"electrons_per_atom": 1.9, "centre_eV": -2.18, "lower_mark_eV": -6.2, "upper_mark_eV": -0.3}, "Cu 3d": {"electrons_per_atom": 9.7, "centre_eV": -4.2, "lower_mark_eV": -4.9, "upper_mark_eV": -3.4}, "Al 3p": {"electrons_per_atom": 2.4, "centre_eV": -3.85, "lower_mark_eV": -8.8, "upper_mark_eV": -1.0}, "Ge 4s": {"electrons_per_atom": 1.3, "centre_eV": -9.33, "lower_mark_eV": -10.7, "upper_mark_eV": -4.6}, "Ge 4p": {"electrons_per_atom": 3.2, "centre_eV": -3.34, "lower_mark_eV": -6.2, "upper_mark_eV": -1.4}}, "states_at_the_fermi_level_per_eV_per_atom": 0.43, "mean_states_per_eV_per_atom_in_ranges_from_the_fermi_level": {"−1.5 to 0 eV": 0.33, "−0.3 to 0 eV": 0.48, "0 to 0.3 eV": 0.44, "0 to 1.5 eV": 0.56}, "shares_at_the_fermi_level_percent": {"Sc 3d": 57, "Al 3p": 16, "Ge 4p": 11, "Cu 3d": 4, "Ge 4s": 1, "the rest": 10}, "states_at_the_fermi_level_per_eV_per_atom_of_its_element": {"Sc 3d": 0.73, "Cu 3d": 0.14, "Al 3p": 0.21, "Ge 4s": 0.02, "Ge 4p": 0.22}}, "structure": {"cell": {"a": 6.717, "c": 3.954}, "sites": [["Sc", "3f", 0.4039, 0, 0], ["Cu", "1a", 0, 0, 0], ["Al", "3g", 0.7633, 0, 0.5], ["Ge", "2d", "1/3", "2/3", 0.5]], "relaxed_in": "r²SCAN", "starting_structure": "a calculated one from the Alexandria database"}, "ground_state": {"method": "r²SCAN", "program": "our DFT code", "energy_above_hull_meV_per_atom": 0, "magnetic_order": "none"}, "notes_on_the_results": {"notes": ["Within 1.5 eV of the Fermi level the density of states, per eV and atom and averaged over about 0.1 eV, is highest (1.01) at +1.00 eV. Within 1.5 eV of the Fermi level it is lowest (0.14) at −0.95 eV."]}, "run_times": {"this_property": ["Our DFT code, r²SCAN single point with density of states (9 atoms, 324 k-points, 2,448-point k-mesh for the density of states): 19 s on 16 vCPUs (AMD EPYC)."]}}